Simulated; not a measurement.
{"material": "amorphous Si₀.₉Hf₀.₁O₂ on GaP", "family": "amorphous insulators on silicon, germanium and other cubic channels", "design": {"channel": "GaP", "host": "Si", "guest": "Hf", "share": 0.1, "nitrogen": 0}, "what": "one cell of amorphous Si₀.₉Hf₀.₁O₂", "formula": "Hf4O76Si34", "method": "Quenched from the melt with the learned potential PET-MAD, which also gave the vibrations, and relaxed with its cell in r²SCAN (our DFT code). The gap with vibrations is from one snapshot, so its difference from the gap at rest is noisy. A gap is at Γ. It passes over one filled level for every 20 anions, and up to as many empty ones that are spread over fewer than ten atoms. The optical permittivity is from r²SCAN in VASP.", "check_against_measurements": {"summary": "This method failed its check, against internal photoemission from one group on 12 channels and photoemission from seven groups on silicon. Between channels, a change in the insulator's conduction edge over the channel's valence edge was 0.68 eV off (root mean square), where 0.5 was allowed and predicting no change gives 0.70. A change of insulator was 0.69 eV off for electrons, against 0.64, and 0.87 for holes, against 0.92. Without silica, both were about twice as far off as predicting no change. Against internal photoemission, the conduction edges of insulators other than silica lay 0.5 eV too low on silicon, on average, and 0.5 eV too high on germanium. Barriers for holes were 0.7 eV too high on average, and Al₂O₃'s and HfO₂'s on silicon 0.9 to 2.3 eV too high. Nine of the alloy channels weren't compared, SiGe among them. The channel's gap, which the barrier for electrons subtracts, is unchecked, as are the density, the permittivity and the bonds.", "properties": {}}, "caveats": ["By our own rule, a cell is partly crystallised if its cations' strongest Bragg peak is over half a perfect crystal's. Glassy ones have 0.15 to 0.4 of it, and some lie between.", "The hybrid's gaps of these glasses can miss those of real films by about 2 eV either way. Silica's is 9.9 eV against a measured 8.9 (Afanas'ev and Stesmans, 2000)."], "quench_ps": 13.8, "partly_crystallised": false, "density_g_cm3": 2.445, "optical_permittivity_zz": 2.069, "gap_ev": {"r2scan": 6.332, "hse06": 7.412, "dielectric_dependent_pbe0": 10.627, "dielectric_dependent_pbe0_with_vibrations": 9.43}, "cations": {"Hf": {"anions_around": 4.75, "median_bond_angstrom": 1.968}, "Si": {"anions_around": 3.971, "median_bond_angstrom": 1.621}}, "largest_force_left_ev_angstrom": 0.038, "structure_from_learned_potential": {"lattice_angstrom": [[12.488, 0.0, 0.0], [0.0, 12.488, 0.0], [0.0, 0.0, 12.488]], "sites_fractional": [["O", 0.7839, 0.8969, 0.6844], ["O", 0.2544, 0.1163, 0.6999], ["O", 0.8952, 0.439, 0.5029], ["O", 0.2878, 0.9523, 0.2953], ["Si", 0.3555, 0.5678, 0.8049], ["Si", 0.0338, 0.946, 0.5677], ["Si", 0.8234, 0.2178, 0.7516], ["Si", 0.1227, 0.5076, 0.2706], ["O", 0.9643, 0.3306, 0.0578], ["O", 0.0146, 0.4062, 0.6691], ["O", 0.1998, 0.9986, 0.8604], ["Si", 0.8219, 0.0117, 0.4452], ["O", 0.9332, 0.9608, 0.4879], ["O", 0.1342, 0.2448, 0.5896], ["O", 0.5289, 0.2474, 0.9435], ["Si", 0.8953, 0.8916, 0.7516], ["Si", 0.5758, 0.5776, 0.8707], ["O", 0.0011, 0.6281, 0.5001], ["O", 0.8835, 0.1402, 0.1483], ["Si", 0.4822, 0.9603, 0.6825], ["O", 0.0461, 0.0616, 0.2656], ["Si", 0.918, 0.0685, 0.2466], ["O", 0.1929, 0.0057, 0.0666], ["Si", 0.4296, 0.1088, 0.5028], ["O", 0.3595, 0.5575, 0.4932], ["O", 0.4013, 0.9903, 0.7784], ["Si", 0.2908, 0.6014, 0.3924], ["O", 0.6082, 0.6438, 0.9787], ["O", 0.3406, 0.3519, 0.9158], ["O", 0.6724, 0.9827, 0.1931], ["O", 0.3463, 0.1497, 0.8901], ["O", 0.9528, 0.7774, 0.7861], ["O", 0.8742, 0.9215, 0.8795], ["Si", 0.0516, 0.423, 0.0604], ["O", 0.6492, 0.4783, 0.835], ["O", 0.939, 0.6869, 0.1875], ["O", 0.4521, 0.2721, 0.7509], ["O", 0.5953, 0.3816, 0.6453], ["O", 0.8554, 0.1023, 0.358], ["Si", 0.0812, 0.726, 0.4665], ["Si", 0.7599, 0.9061, 0.2545], ["Si", 0.4921, 0.3028, 0.6307], ["O", 0.9077, 0.7244, 0.9866], ["O", 0.4664, 0.7184, 0.1205], ["O", 0.9958, 0.5393, 0.0394], ["O", 0.4012, 0.36, 0.5587], ["O", 0.452, 0.5403, 0.8885], ["O", 0.7453, 0.2236, 0.9951], ["Si", 0.9085, 0.6283, 0.0736], ["O", 0.4991, 0.816, 0.306], ["Si", 0.4158, 0.2564, 0.8735], ["Si", 0.2254, 0.4017, 0.879], ["O", 0.2296, 0.4967, 0.3428], ["O", 0.5698, 0.6644, 0.7736], ["O", 0.0297, 0.088, 0.9687], ["O", 0.1179, 0.4252, 0.1724], ["O", 0.8279, 0.5874, 0.3722], ["Si", 0.5924, 0.9686, 0.0915], ["Hf", 0.9151, 0.1949, 0.0016], ["O", 0.7939, 0.5788, 0.1073], ["Si", 0.4723, 0.7509, 0.7863], ["Si", 0.0521, 0.7307, 0.2333], ["O", 0.4921, 0.8326, 0.6902], ["Si", 0.1337, 0.3577, 0.6546], ["O", 0.8789, 0.9444, 0.2207], ["O", 0.126, 0.0355, 0.5488], ["O", 0.434, 0.9955, 0.5686], ["Si", 0.1174, 0.9943, 0.9614], ["O", 0.472, 0.0817, 0.3848], ["O", 0.1873, 0.3399, 0.7717], ["O", 0.5845, 0.6213, 0.2671], ["Si", 0.2975, 0.0619, 0.8079], ["Si", 0.7254, 0.0123, 0.6639], ["O", 0.9863, 0.96, 0.6881], ["O", 0.8638, 0.2647, 0.6355], ["Hf", 0.7418, 0.6321, 0.2479], ["O", 0.6118, 0.0573, 0.996], ["O", 0.7394, 0.7837, 0.2274], ["O", 0.2066, 0.4436, 0.5888], ["O", 0.6133, 0.8508, 0.0438], ["Si", 0.334, 0.4679, 0.5817], ["Si", 0.6324, 0.1803, 0.9731], ["Si", 0.2029, 0.1344, 0.5832], ["Hf", 0.4406, 0.9603, 0.2887], ["Si", 0.6873, 0.4023, 0.7365], ["Si", 0.4813, 0.699, 0.2512], ["O", 0.4723, 0.7909, 0.9109], ["O", 0.4743, 0.99, 0.1379], ["O", 0.38, 0.5032, 0.6967], ["O", 0.7486, 0.9235, 0.3829], ["Si", 0.9332, 0.5393, 0.4301], ["O", 0.7975, 0.4522, 0.6877], ["O", 0.1022, 0.828, 0.1695], ["Si", 0.9535, 0.8191, 0.913], ["O", 0.2439, 0.5285, 0.8549], ["O", 0.3717, 0.6513, 0.3042], ["O", 0.7848, 0.0948, 0.7431], ["O", 0.5093, 0.1921, 0.5649], ["O", 0.7127, 0.2834, 0.7832], ["Hf", 0.1574, 0.9664, 0.2108], ["O", 0.0812, 0.8255, 0.5496], ["O", 0.1381, 0.3935, 0.9699], ["O", 0.356, 0.6934, 0.774], ["O", 0.7463, 0.052, 0.5425], ["Si", 0.5379, 0.7488, 0.016], ["O", 0.3038, 0.1453, 0.5009], ["O", 0.0145, 0.4929, 0.3398], ["Si", 0.8941, 0.3915, 0.6223], ["O", 0.1322, 0.6295, 0.2256], ["O", 0.9091, 0.2308, 0.8433], ["O", 0.2029, 0.6851, 0.4423], ["O", 0.0627, 0.8743, 0.9551], ["O", 0.6008, 0.0105, 0.697], ["O", 0.0335, 0.7721, 0.3546]]}, "structure_after_r2scan": {"lattice_angstrom": [[12.198, 0.127, 0.244], [0.127, 12.674, -0.129], [0.244, -0.129, 12.681]], "sites_fractional": [["O", 0.7869, 0.9007, 0.6882], ["O", 0.2442, 0.1093, 0.7005], ["O", 0.901, 0.4351, 0.5029], ["O", 0.2861, 0.9634, 0.298], ["Si", 0.3513, 0.576, 0.797], ["Si", 0.0354, 0.9451, 0.5631], ["Si", 0.8334, 0.2197, 0.7554], ["Si", 0.1254, 0.5068, 0.2628], ["O", 0.9589, 0.337, 0.0562], ["O", 0.0184, 0.4087, 0.6686], ["O", 0.1902, 0.9985, 0.8614], ["Si", 0.821, 0.017, 0.4481], ["O", 0.9349, 0.9646, 0.4861], ["O", 0.1377, 0.2429, 0.5893], ["O", 0.5202, 0.2293, 0.9371], ["Si", 0.8992, 0.8922, 0.7527], ["Si", 0.5729, 0.5794, 0.8673], ["O", 0.9939, 0.6263, 0.5037], ["O", 0.8755, 0.1546, 0.1556], ["Si", 0.4872, 0.9647, 0.6935], ["O", 0.0416, 0.0654, 0.2592], ["Si", 0.9105, 0.0778, 0.2461], ["O", 0.1926, 0.0007, 0.0652], ["Si", 0.442, 0.1012, 0.5077], ["O", 0.3639, 0.5451, 0.4806], ["O", 0.3993, 0.9989, 0.786], ["Si", 0.2922, 0.5911, 0.3865], ["O", 0.6064, 0.6413, 0.9747], ["O", 0.3452, 0.3595, 0.9063], ["O", 0.6538, 0.9749, 0.2032], ["O", 0.3235, 0.1604, 0.8864], ["O", 0.9597, 0.7805, 0.7862], ["O", 0.8718, 0.9223, 0.8795], ["Si", 0.0494, 0.4257, 0.055], ["O", 0.6454, 0.4771, 0.8335], ["O", 0.9411, 0.6919, 0.181], ["O", 0.4518, 0.2602, 0.7463], ["O", 0.5997, 0.3737, 0.6488], ["O", 0.8517, 0.1069, 0.363], ["Si", 0.0757, 0.7197, 0.4645], ["Si", 0.7543, 0.9109, 0.2603], ["Si", 0.4978, 0.2959, 0.6304], ["O", 0.9049, 0.7261, 0.9828], ["O", 0.4656, 0.7187, 0.1219], ["O", 0.9973, 0.5426, 0.0339], ["O", 0.4091, 0.3577, 0.5624], ["O", 0.4449, 0.5475, 0.8807], ["O", 0.7378, 0.2177, 0.9936], ["Si", 0.9088, 0.6338, 0.0692], ["O", 0.4915, 0.8138, 0.3061], ["Si", 0.4096, 0.2531, 0.8675], ["Si", 0.2268, 0.4063, 0.8701], ["O", 0.2344, 0.4908, 0.3298], ["O", 0.5724, 0.6666, 0.7746], ["O", 0.0206, 0.085, 0.9805], ["O", 0.1164, 0.4275, 0.1634], ["O", 0.8251, 0.5836, 0.3756], ["Si", 0.5873, 0.9609, 0.0941], ["Hf", 0.9098, 0.2005, 0.0065], ["O", 0.7926, 0.5868, 0.1079], ["Si", 0.4732, 0.7548, 0.7922], ["Si", 0.0543, 0.7283, 0.2331], ["O", 0.4992, 0.8391, 0.7034], ["Si", 0.1395, 0.3564, 0.6512], ["O", 0.8688, 0.9575, 0.2157], ["O", 0.1285, 0.0334, 0.5443], ["O", 0.4469, 0.9951, 0.5787], ["Si", 0.1117, 0.992, 0.9671], ["O", 0.4848, 0.0692, 0.3903], ["O", 0.1948, 0.342, 0.7644], ["O", 0.5884, 0.6248, 0.2641], ["Si", 0.2863, 0.0653, 0.8091], ["Si", 0.7309, 0.0174, 0.6711], ["O", 0.9905, 0.9573, 0.6852], ["O", 0.8752, 0.2648, 0.6397], ["Hf", 0.7482, 0.6377, 0.2523], ["O", 0.614, 0.0499, 0.0049], ["O", 0.7431, 0.788, 0.2388], ["O", 0.2109, 0.44, 0.5835], ["O", 0.6173, 0.8453, 0.0447], ["Si", 0.34, 0.4669, 0.5766], ["Si", 0.626, 0.169, 0.9737], ["Si", 0.2039, 0.13, 0.5837], ["Hf", 0.4428, 0.9592, 0.2887], ["Si", 0.6889, 0.3993, 0.7377], ["Si", 0.4805, 0.6988, 0.2491], ["O", 0.4706, 0.7912, 0.9169], ["O", 0.4627, 0.9817, 0.1351], ["O", 0.3803, 0.5172, 0.6855], ["O", 0.746, 0.9325, 0.3867], ["Si", 0.9318, 0.5369, 0.4322], ["O", 0.7983, 0.4515, 0.6863], ["O", 0.1083, 0.8282, 0.1808], ["Si", 0.952, 0.8205, 0.9123], ["O", 0.238, 0.5312, 0.8455], ["O", 0.3715, 0.6463, 0.3005], ["O", 0.7949, 0.0985, 0.7446], ["O", 0.5206, 0.1884, 0.5612], ["O", 0.7192, 0.2862, 0.7866], ["Hf", 0.1589, 0.9686, 0.2098], ["O", 0.0801, 0.8238, 0.5409], ["O", 0.1367, 0.3933, 0.9615], ["O", 0.3541, 0.7016, 0.7763], ["O", 0.7458, 0.0544, 0.5504], ["Si", 0.5379, 0.7473, 0.0167], ["O", 0.3133, 0.1389, 0.5076], ["O", 0.0175, 0.4955, 0.3386], ["Si", 0.8991, 0.3902, 0.6211], ["O", 0.1358, 0.6267, 0.2204], ["O", 0.9159, 0.2297, 0.8481], ["O", 0.1995, 0.6729, 0.4397], ["O", 0.058, 0.8738, 0.9616], ["O", 0.6043, 0.0183, 0.7128], ["O", 0.0247, 0.7588, 0.3552]]}, "run_times": ["r²SCAN and HSE06 on the channel's crystal in our DFT code (8 atoms): 15 s on 16 vCPUs (AMD EPYC).", "melt, quench and vibrations of the glass with PET-MAD, 6 runs (114 atoms): 2,569 to 2,647 s each on 4 vCPUs (AMD EPYC).", "r²SCAN relaxation of the glass in our DFT code, 6 runs (114 atoms): 123 to 323 s each on 16 vCPUs (AMD EPYC, Intel Xeon).", "levels of the glass in our DFT code, once with HSE06 and twice with dielectric-dependent PBE0, 6 runs (114 atoms): 223 to 369 s each on 16 vCPUs (AMD EPYC, Intel Xeon).", "melt and quench of the insulator on the channel with PET-MAD, 10 runs (232 atoms): 702 to 1,213 s each on 16 vCPUs (Intel Xeon).", "r²SCAN relaxation of the stack in our DFT code, 10 runs (232 atoms): 145 to 321 s each on 16 vCPUs (AMD EPYC, Intel Xeon)."]}